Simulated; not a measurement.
{"formula": "WGa12Al6", "space_group": "R-3", "property": "optical response and colour of a metal", "method": {"name": "r²SCAN", "program": "dft", "known_error": "In our tests on 21 metals, its reflectance near 633 nm missed the measured one by 4 percentage points in the median, but by 19 to 28 in copper, TiN and AuAl₂, and in an earlier test by 38 in VN."}, "notes": ["The spectrum is that of independent particles, without local fields or spin–orbit coupling. The free electrons' damping isn't calculated, but taken as 0.1 eV. The transitions between bands are smeared by 0.1 eV, and their lifetimes, which would smooth peaks and dips, are left out.", "A reflectance is a flat surface's at normal incidence, and the colour is that of its mirror reflection in daylight. They and ε are means over polarisations. The film is free-standing and has that mean ε, and the sunlight is AM1.5G. The sphere is far smaller than the wavelength, and a value for a range is a mean over photon energy. The dip is the lowest clear local minimum from 390 to 750 nm, and its place is only rough.", "The lowest plasmon is taken as the first energy at which ε₁ rises through zero with an ε₂ under 2, or under 5 if that zero is sharp. The strongest peak of energy loss can lie far higher. Over 8 eV ε₁ often grazes zero, so the plasmon can be many eV wide, and another zero could have counted. Its energy hasn't been tested against measurement."], "structure": {"cell": {"a": 8.906, "c": 14.651}, "sites": [["W", "3a", 0, 0, 0], ["Ga", "18f", 0.018, 0.1835, 0.8436], ["Ga", "18f", 0.1043, 0.5418, 0.0892], ["Al", "18f", 0.0209, 0.4874, 0.3459]], "relaxed_in": "r²SCAN", "starting_structure": "a calculated one from the Alexandria database"}, "values": {"unscreened_plasma_energy_of_free_electrons_eV": 4.85, "least_unscreened_plasma_energy_over_polarisations_eV": 4.68, "polarisation_of_plasmon_and_onset": "none, as they are those of the mean ε", "lowest_plasmon_eV": 14.72, "interband_onset_eV": null, "reflectance_percent": {"450 nm": 69, "550 nm": 70, "633 nm": 72, "650 nm": 72}, "permittivity_at_633_nm": {"ε1": -17, "ε2": 35}, "dip_in_reflectance": {"wavelength_nm": 420, "reflectance_percent": 69}, "interband_ε2": {"0.5 eV": 143, "0.75 eV": 90, "1 eV": 66, "1.25 eV": 50, "1.5 eV": 50, "2 eV": 34, "3 eV": 22, "5 eV": 5.5}, "plasmonic_quality_−ε1/ε2_at_633_nm": 0.47, "colour_CIELAB": {"L*": 87, "a*": 1, "b*": 0, "C*": 1}, "sunlight_absorbed_by_an_opaque_piece_percent": 27, "daylight_through_a_10_nm_film_percent": 11, "width_of_hyperbolic_range_eV": 0.0, "absorption_of_a_small_sphere_in_water_um2_per_um3": {"400 to 700 nm": 8.1, "700 to 1350 nm": 2.6}, "mean_interband_ε2_from_800_to_2500_nm": 73}, "ground_state": {"method": "r²SCAN", "program": "dft", "energy_above_hull_meV_per_atom": 122, "magnetic_order": "none"}, "notes_on_the_results": {"notes": ["The free electrons' plasma energy is 4.85 eV (4.9 across c and 4.7 along c). With the transitions between bands, the lowest plasmon lies at 14.72 eV, where the mean ε₁ rises through zero and ε₂, with the free electrons' part, is 0.15.", "The mean ε₂ of the transitions between bands is already over 1 at 0.3 eV, the lowest energy that is looked at, so no onset is given. A clear window, in which it stays under 1 just above the plasmon, is looked for only where the plasmon lies under 5 eV.", "At 633 nm, depending on the polarisation, it reflects 74% across c and 66% along c, a contrast of 8 points.", "The absorption of a small sphere of it in water has no strong, clear peak between 0.5 and 5 eV, but rises to 46 μm² per μm³ by 5 eV. The sphere's plasmon needs ε₁ near −3.5 and a small ε₂.", "From 1.31 eV to 1.64 eV, ε₁ is negative for one polarisation and positive for another. But to count as hyperbolic it has to be larger in size than ε₂ in both, and no such range is 0.05 eV wide. Within that stretch it comes nearest at 1.44 eV, where ε is −17 + 52i across c and 3.5 + 43i along c."]}, "run_times": {"this_property": ["r²SCAN single point with independent-particle optics (19 atoms, 175 k-points, 202 bands, k·p interpolation between the k-points): 1.7 min on 16 vCPUs (Intel Xeon)."]}}